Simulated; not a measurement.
{"formula": "KScH2As2O8", "space_group": "C2/c", "property": "refractive index and optical absorption", "method": {"name": "r²SCAN by independent particles, moved to HSE06's gap, without excitons, local fields, phonons or spin–orbit coupling", "program": "dft", "known_error": "In our tests on 54 crystals with direct gaps over 1.2 eV, it missed the refractive index measured below the gap by 3% on average, while Abbe numbers were about a quarter too high, and absorption near the edge was often only half the measured."}, "notes": ["The onsets share the error of HSE06's gap. In our tests on 19 crystals other than halides to which it gave over 6 eV, HSE06 missed the measured gap, mostly an edge of absorption, by 0.65 eV on average, and was usually too narrow.", "The remaining notes are on the crystal's structure and ground state.", "The gap in r²SCAN is typically 20 to 30% too narrow, by our tests."], "values": {"refractive_index_at_long_wavelengths": 1.64, "electronic_permittivity": 2.68, "refractive_index_at_589_nm": 1.65, "refractive_index_at_589_nm_by_polarisation": {"at 13° from a": 1.63, "along b": 1.65, "at 33° from c": 1.69}, "birefringence_at_long_wavelengths": 0.055, "birefringence_at_589_nm": 0.057, "abbe_number": 52, "onset_of_direct_absorption_at_1_per_μm_eV": 6.55, "onset_above_band_gap_eV": 0.4, "onset_of_direct_absorption_at_10_per_μm_eV": 6.98, "direct_absorption_at_589_nm_per_μm": 0, "efficiency_of_an_ideal_solar_cell_0.5_μm_thick_by_direct_absorption_percent": 0.0}, "structure": {"cell": {"a": 8.42, "b": 10.579, "c": 9.198, "beta": 109.72}, "sites": [["K", "4c", 0.25, 0.25, 0], ["Sc", "4e", 0, 0.1406, 0.25], ["H", "8f", 0.1837, 0.4857, 0.5444], ["As", "8f", 0.2235, 0.0968, 0.6393], ["O", "8f", 0.0523, 0.1363, 0.4899], ["O", "8f", 0.1389, 0.4867, 0.4297], ["O", "8f", 0.1824, 0.0031, 0.7696], ["O", "8f", 0.1832, 0.2742, 0.2656]], "relaxed_in": "r²SCAN", "starting_structure": "a measured one from the Crystallography Open Database"}, "ground_state": {"method": "r²SCAN", "program": "dft", "energy_above_hull_meV_per_atom": 0, "magnetic_order": "none"}, "notes_on_the_results": {"notes": ["Every transition is moved up by 1.22 eV, which makes the least direct gap 6.22 eV, as in HSE06. The band gap in HSE06 is 6.15 eV, and without phonons nothing is absorbed between the two.", "The transition across r²SCAN's least direct gap, at Γ, is forbidden or nearly so: its Kane energy 2|p|²/m is under 0.01 eV. The first transition at that point whose mean Kane energy is 1 eV or more lies 0.58 eV higher.", "Direct absorption that is under 1 per μm, but can still matter in a thick piece, begins at the least direct gap of 6.22 eV.", "Some polarisation reaches 1 per μm at 6.37 eV, and at 6.76 eV all of them do, a spread of 0.39 eV. The first polarisation lies along b and the last at 15° from c, 90° apart.", "Up to 13 eV, the mean ε₂, smoothed, has peaks of 2.9 at 8.1 eV, 2.2 at 9.9 eV, 2.9 at 11.2 eV and 2.5 at 12.3 eV."]}, "run_times": {"this_property": ["HSE06 single point with band energies (28 atoms, 18 k-points, bands at 4 k-points): 28 s on 16 vCPUs (AMD EPYC).", "r²SCAN single point with independent-particle optics, 2 runs (28 atoms, 45 k-points): 31 s (1 k-point for the optics, 63 empty bands) and 7.1 min (93 empty bands) on 4 vCPUs (AMD EPYC).", "Together these used 38 vCPU-minutes."]}}